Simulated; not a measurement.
{"formula": "Ti2AlN", "space_group": "P6_3/mmc", "property": "orbital make-up of the electronic states", "method": {"name": "r²SCAN, with Löwdin's projections of the states", "program": "our DFT code", "known_error": "In our tests on 61 crystals, our DFT code and VASP agreed within 0.05 eV on a centre and 1 point on a share nine times in ten, but another choice of orbitals often changes a share by 10 to 60% of itself, and typically moves a centre by 0.1 eV, or by 0.3 for an early metal's d and 0.7 for a metal's p."}, "notes": ["Our DFT code projects the states on free atoms' orbitals, made orthogonal by Löwdin's method, and our own script averages over energy, so counts and shares are approximate.", "A shell's centre is the mean energy of the middle 80% of its filled states, over all its element's atoms, and its marks are the means around their 10% and 90% points. Its count includes its share of the bonds, so a formally empty shell has one too.", "What a shell has below the lowest energy that is counted, as in the 2s bands of N, O and F, is left out, so its count can be short.", "Energies are from the Fermi level, and states are counted down to −12 eV. A shell may have gaps between its marks, so its centre is a mean and needn't be a level. Weight in a distant band can pull a mark far out, and the centre too.", "Densities of states are of both spins, and are converged to about 5%, except beside narrow peaks and in dips. Those at the Fermi level are averaged over about 0.1 eV, so beside a steep edge they take in its tail.", "The rest of the states lies in shells that aren't named, such as most elements' outer s, or in no orbital, as between the atoms. Most metals' empty p shells aren't projected on, so their neighbours' counts and shares take in part of that weight."], "values": {"filled_shells": {"Ti 3d": {"electrons_per_atom": 2.7, "centre_eV": -2.47, "lower_mark_eV": -5.9, "upper_mark_eV": -0.4}, "Al 3p": {"electrons_per_atom": 2.4, "centre_eV": -2.96, "lower_mark_eV": -6.7, "upper_mark_eV": -1.1}, "N 2p": {"electrons_per_atom": 4.1, "centre_eV": -5.52, "lower_mark_eV": -6.8, "upper_mark_eV": -4.5}}, "states_at_the_fermi_level_per_eV_per_atom": 0.46, "mean_states_per_eV_per_atom_in_ranges_from_the_fermi_level": {"−1.5 to 0 eV": 0.52, "−0.3 to 0 eV": 0.41, "0 to 0.3 eV": 0.45, "0 to 1.5 eV": 0.62}, "shares_at_the_fermi_level_percent": {"Ti 3d": 85, "Al 3p": 8, "N 2p": 2, "the rest": 5}, "states_at_the_fermi_level_per_eV_per_atom_of_its_element": {"Ti 3d": 0.78, "Al 3p": 0.14, "N 2p": 0.042}}, "structure": {"cell": {"a": 2.977, "c": 13.607}, "sites": [["Ti", "4f", "1/3", "2/3", 0.5857], ["Al", "2c", "1/3", "2/3", 0.25], ["N", "2a", 0, 0, 0]], "relaxed_in": "r²SCAN", "starting_structure": "a calculated one from the Materials Project"}, "ground_state": {"method": "r²SCAN", "program": "our DFT code", "energy_above_hull_meV_per_atom": 0, "magnetic_order": "none"}, "notes_on_the_results": {"notes": ["Within 1.5 eV of the Fermi level the density of states, per eV and atom and averaged over about 0.1 eV, is highest (1.22) at +1.40 eV. Within 1.5 eV of the Fermi level it is lowest (0.33) at −0.70 eV."]}, "run_times": {"this_property": ["Our DFT code, r²SCAN single point with density of states (8 atoms, 588 k-points, 3,125-point k-mesh for the density of states): 20 s on 4 vCPUs (AMD EPYC)."]}}